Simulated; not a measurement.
{"stack_from_the_bottom_up": "Mo(110) | about 5 Å of melt-quenched TiN | Mo(110)", "subject": "The electrical resistance and the adhesion of a thin melt-quenched film between two conductors, as at the floor of a via in a chip's wiring.", "series": ["Conductors on both sides of about 5 Å of melt-quenched TiN (what changes is the conductor)", "Films of melt-quenched TiN between two crystals of Mo(110) (what changes is the film's thickness)"], "method": {"structure": "Plane-wave PAW r²SCAN in our DFT code, at 0 K, with a smooth cutoff centred on 510 eV and no spin–orbit coupling. The slab has 158 atoms and 84 Å², with vacuum beyond it and a dipole correction. Its crystals share one plane lattice, at which each bulk was relaxed along the normal. Each lead's outer planes keep that bulk's spacing, and the upper ones move as one block. The rest was relaxed with 10 k-points in the plane and 0.2 eV of Gaussian smearing, without spin.", "search": "The film's atoms were placed at random and heated to 4750 K between frozen leads, at a chosen density, on the learned potential PET-MAD-XS. It was cooled at once or within up to 7 ps (with every mass set to 40 u), and then briefly warmed to 700 K with the leads and its thickness free. Of 45 such quenches, PET-MAD picked the lowest that kept both leads whole and were nowhere much ordered, or else the least ordered. r²SCAN relaxed 3, which can order one further, and its lowest is given. So they're small samples of a very fast quench, chosen against order, and neither the film's lowest form nor a deposited film.", "resistance": "Landauer transmission at zero bias between two semi-infinite perfect crystals, from plane-wave PAW DFT in our DFT code, in r²SCAN, PBEsol and LAK (the meta-GGA of Lebeda, Aschebrock and Kümmel), all on one structure. The junction's potential comes from a slab of 278 atoms, with about 15 Å or more of each crystal, k-points that span 38 Å or more, a Gaussian smearing of 0.1 eV and no search for lower electronic states. Each crystal's potential comes from a bulk run of its own. The plane waves fade out smoothly around 510 eV in r²SCAN, 480 eV in PBEsol and 570 eV in LAK. The conductance per area, G, is averaged over the electrons' energies at 300 K, with the atoms at rest, and is summed over 62 inequivalent k-points in r²SCAN, on a fixed mesh of 12×10. With G₁ and G₂ the perfect crystals' ballistic conductances, the specific resistance is 1/G − (1/G₁ + 1/G₂)/2, a formula that takes the arriving electrons' directions to be randomised. 1 fΩ m² is 10⁻¹⁵ Ω m².", "adhesion": "The stack is parted at the weakest rigid cut that was found, which may run through the film, along one of its faces or just inside a lead. The rigid work of separation leaves each half's atoms as they were. The potentials ranked 81 partings, and r²SCAN their best 2. The relaxed work is the same cut's, and is lowered by any energy that the quenched film frees by rearranging, so that cut or another may relax to much less. The whole film is also parted rigidly from each lead, which strips off any of its light atoms that have bonded to that lead, and can leave one with no neighbour. Each half keeps the stack's plane lattice, and for the relaxed work was shaken and relaxed by r²SCAN, with no search for reconstructions. The energies are single points with 22 k-points and 0.15 eV of smearing, extrapolated to none, each with a search for lower electronic states, which tries other magnetic orders in r²SCAN only. PBEsol and RPBE use r²SCAN's structures, scaled evenly to their own mean volume of the two leads."}, "checks_and_errors": {"resistance": "This method missed its lab check. On sharp joins of 27 pairs of elemental metals, the main method differed from the resistances measured in cold, mostly sputtered multilayers by a factor of 1.8 on average, with 16 too high, and several off by over threefold. A magnet counted by a quarter of the sum of its two spins' resistances. Without the 4 pairs that mix most in those samples the mean factor was 1.6. Where two pairs' measurements differ by over 75%, it ordered them rightly 83% of the time. Through a layer of h-BN it was many orders of magnitude under the one measurement, whose transferred sheet may not have been in clean contact. We found no usable measurement for a conducting liner, a residue or a compound's join. As a second code, SIESTA with TBtrans repeated 88 of our smaller junctions in PBEsol, on the same structures and by the same formula. Of those, 53 had a liner or residue, and 81 were drawn at random. It gave no result on 2 more. It hadn't finished 2 more. Our DFT code's whole resistance differed from SIESTA's by a median 1.9%, and by at most 17%.", "adhesion": "Works of adhesion missed our lab check, on 12 similar pairs, nearly all with Cu. Clean cells at 0 K differed from the measurements, most of which were made hot, by 99% of their size on average (10 too high).", "our_tests_of_these_stacks": "In 12 stacks without a quenched film, longer leads with refined k-points moved the resistance by under 4%, but by 9% through graphene, and in eight denser k-points moved the work by under 1%. The other samples show how much the arrangement matters. No wider repeat or slower quench was tried.", "limits": "Each sample is one small periodic patch, whose atoms are at rest. Semilocal functionals can make an oxide or a nitride conduct too well."}, "layers_in_r²SCAN": {"lower Mo": {"crystal": "bcc", "surface_cells": 12, "principal_strains_in_the_plane_percent": [0.0, 0.0], "strain_along_the_normal_percent": 0.0}, "TiN": {"atoms": {"Ti": 19, "N": 19}, "atoms_per_nm2": 45.1, "range_of_their_heights_A": 4.78}, "upper Mo": {"crystal": "bcc", "surface_cells": 12, "principal_strains_in_the_plane_percent": [0.0, 0.0], "strain_along_the_normal_percent": 0.0, "least_angle_between_its_closest_rows_and_those_of_the_crystal_below_deg": 0}}, "resistance": {"by_method": {"r²SCAN": {"specific_resistance_fOhm_m2": 2.26, "conductance_per_fOhm_m2": 0.3203, "perfect_crystal's_ballistic_conductance_per_fOhm_m2": 1.16, "percent_of_channels_reflected": 72.3, "change_in_the_resistance_on_every_other_k_point_percent": 1.4}, "PBEsol": {"specific_resistance_fOhm_m2": 2.1, "conductance_per_fOhm_m2": 0.3403, "perfect_crystal's_ballistic_conductance_per_fOhm_m2": 1.2, "percent_of_channels_reflected": 71.6, "change_in_the_resistance_on_every_other_k_point_percent": 1.1}, "LAK": {"specific_resistance_fOhm_m2": 2.39, "conductance_per_fOhm_m2": 0.3041, "perfect_crystal's_ballistic_conductance_per_fOhm_m2": 1.12, "percent_of_channels_reflected": 72.8, "change_in_the_resistance_on_every_other_k_point_percent": 1.3}}, "range_across_methods_as_percent_of_their_mean": 12.9, "what_it_adds_to_a_via_of_10_by_10_nm_in_r²SCAN_ohm": 22.6}, "adhesion": {"the weakest cut": {"rigid_work_of_separation_J_m2": {"r²SCAN": 5.12, "PBEsol": 5.41, "RPBE": 4.29}, "relaxed_work_of_separation_J_m2": {"r²SCAN": 3.69, "PBEsol": 4.03, "RPBE": 2.96}, "where": "The cut leaves 19 Ti + 18 N of the film below it and 1 N above.", "work_functions_of_the_relaxed_faces_in_r²SCAN_eV": {"lower half": 4.34, "upper half": 4.66}}, "lower Mo | TiN": {"rigid_work_of_parting_the_whole_film_from_that_lead_J_m2": {"r²SCAN": 5.63, "PBEsol": 5.92, "RPBE": 4.76}}, "TiN | upper Mo": {"rigid_work_of_parting_the_whole_film_from_that_lead_J_m2": {"r²SCAN": 5.39, "PBEsol": 5.69, "RPBE": 4.53}}}, "other_samples": [{"r²SCAN_energy_over_the_given_form_J_m2": 0.23, "r²SCAN_specific_resistance_fOhm_m2": 2.38, "r²SCAN_rigid_work_of_separation_J_m2": 4.98, "r²SCAN_relaxed_work_of_separation_J_m2": 4.04, "notes": ["The film is disordered, apart from any layering.", "The cut leaves 1 N of the film below it and 19 Ti + 18 N above.", "As the halves relaxed, 8 of the film's 38 atoms moved by over 0.5 Å, and the furthest went 1.0 Å."]}, {"r²SCAN_energy_over_the_given_form_J_m2": 0.32, "r²SCAN_specific_resistance_fOhm_m2": 2.5, "r²SCAN_rigid_work_of_separation_J_m2": 4.82, "r²SCAN_relaxed_work_of_separation_J_m2": 3.12, "notes": ["The film is disordered, apart from any layering.", "The cut leaves 11 N + 10 Ti of the film below it and 9 Ti + 8 N above.", "As the halves relaxed, 7 of the film's 38 atoms moved by over 0.5 Å, and the furthest went 1.5 Å."]}], "with_copper_for_comparison": {"Cu(111) | about 5 Å of melt-quenched TiN | Cu(111)": {"specific_resistance_fOhm_m2": {"r²SCAN": 2.39, "PBEsol": 2.23, "LAK": 2.48}, "rigid_work_of_separation_J_m2": {"r²SCAN": 1.71, "PBEsol": 1.89, "RPBE": 1.11}, "notes": ["The cut parts the whole film cleanly from the upper lead."]}}, "bonds_and_charges_in_r²SCAN": {"TiN": {"its_atoms": {"N": {"atoms": 19, "mean_bader_charge_e": -1.71}, "Ti": {"atoms": 19, "mean_bader_charge_e": 1.49}}, "their_neighbours": {"N-N": {"shortest_A": 2.65}, "N-Ti": {"shortest_A": 1.89, "within_2.59_A": {"for_each_atom": 3.9, "mean_A": 2.12}}, "N-Mo": {"shortest_A": 2.0, "within_2.59_A": {"for_each_atom": 1.6, "mean_A": 2.14}}, "Ti-N": {"shortest_A": 1.89, "within_2.59_A": {"for_each_atom": 3.9, "mean_A": 2.12}}, "Ti-Ti": {"shortest_A": 2.68, "within_3.48_A": {"for_each_atom": 7.4, "mean_A": 3.03}}, "Ti-Mo": {"shortest_A": 2.65, "within_3.48_A": {"for_each_atom": 3.4, "mean_A": 3.03}}}, "the_leads'_atoms_that_it_touches_beyond_that_range": {"Mo": {"atoms": 24, "mean_bader_charge_e": 0.15}}}, "the leads' deeper relaxed planes": {"lower Mo": {"Mo": {"atoms": 24, "mean_bader_charge_e": 0.02}}, "upper Mo": {"Mo": {"atoms": 24, "mean_bader_charge_e": 0.02}}}, "net_bader_charge_e_per_nm2": {"lower Mo": 2.1, "TiN": -4.9, "upper Mo": 2.8}}, "notes": ["The film is disordered, apart from any layering: in its most ordered slice of 16 heavy atoms, the strongest Bragg peak off the normal has 0.73 of a lattice's amplitude, against 0.64 for random places.", "Of its 19 N atoms, the lower lead bonds to 5 and the upper to 6. So its formula is only what was put in, and its own metal has less N to itself than in bulk TiN.", "As the halves relaxed, 6 of the film's 38 atoms moved by over 0.5 Å, and the furthest went 0.9 Å.", "r²SCAN found moments of up to 0.3 μB in the lower half and 1.2 μB in the rigid lower half, counting the slab's far faces.", "PBEsol found moments of up to 0.7 μB in the rigid lower half, counting the slab's far faces.", "RPBE found moments of up to 1.0 μB in the rigid lower half, counting the slab's far faces."], "structure": {"about": "The relaxed slab. Its first 24 atoms and its next 24 are perfect crystal, which the lower and the upper lead continue.", "cell_A": [[8.9117, 0.0, 0.0], [-4.4559, 9.4523, 0.0], [0.0, 0.0, 38.0]], "atoms_A": [["Mo", 4.456, 3.151, 8.728], ["Mo", 6.684, 1.575, 8.728], ["Mo", 0.0, 0.0, 8.728], ["Mo", -2.228, 7.877, 8.728], ["Mo", 0.0, 6.302, 8.728], ["Mo", 2.228, 4.726, 8.728], ["Mo", 2.228, 1.575, 8.728], ["Mo", 4.456, 0.0, 8.728], ["Mo", 2.228, 7.877, 8.728], ["Mo", 4.456, 6.302, 8.728], ["Mo", -2.228, 4.726, 8.728], ["Mo", 0.0, 3.151, 8.728], ["Mo", 4.456, 1.575, 6.5], ["Mo", 6.684, 0.0, 6.5], ["Mo", 4.456, 7.877, 6.5], ["Mo", -2.228, 6.302, 6.5], ["Mo", 0.0, 4.726, 6.5], ["Mo", 2.228, 3.151, 6.5], ["Mo", 2.228, 0.0, 6.5], ["Mo", 0.0, 7.877, 6.5], ["Mo", 2.228, 6.302, 6.5], ["Mo", 4.456, 4.726, 6.5], ["Mo", 6.684, 3.151, 6.5], ["Mo", 0.0, 1.575, 6.5], ["Mo", -0.285, 3.637, 29.361], ["Mo", 1.943, 2.061, 29.361], ["Mo", 4.171, 0.486, 29.361], ["Mo", 1.943, 8.363, 29.361], ["Mo", 4.171, 6.787, 29.361], ["Mo", 6.399, 5.212, 29.361], ["Mo", 6.399, 2.061, 29.361], ["Mo", 8.627, 0.486, 29.361], ["Mo", -2.513, 8.363, 29.361], ["Mo", -0.285, 6.787, 29.361], ["Mo", 1.943, 5.212, 29.361], ["Mo", 4.171, 3.637, 29.361], ["Mo", -0.285, 5.212, 31.589], ["Mo", 1.943, 3.637, 31.589], ["Mo", 4.171, 2.061, 31.589], ["Mo", 6.399, 0.486, 31.589], ["Mo", 4.171, 8.363, 31.589], ["Mo", -2.513, 6.787, 31.589], ["Mo", 6.399, 3.637, 31.589], ["Mo", -0.285, 2.061, 31.589], ["Mo", 1.943, 0.486, 31.589], ["Mo", -0.285, 8.363, 31.589], ["Mo", 1.943, 6.787, 31.589], ["Mo", 4.171, 5.212, 31.589], ["Mo", 4.467, 7.954, 15.34], ["Mo", -2.188, 6.285, 15.49], ["Mo", 0.082, 4.662, 15.521], ["Mo", 2.239, 3.153, 15.227], ["Mo", 4.454, 1.634, 15.572], ["Mo", 2.09, 9.443, 15.261], ["Mo", 2.233, 6.299, 15.373], ["Mo", 4.411, 4.775, 15.441], ["Mo", 6.725, 3.19, 15.534], ["Mo", 0.008, 1.527, 15.546], ["Mo", -2.148, 9.348, 15.523], ["Mo", 0.063, 7.858, 15.368], ["Mo", 4.492, 6.295, 13.18], ["Mo", -2.206, 4.715, 13.212], ["Mo", -0.017, 3.14, 13.183], ["Mo", 2.218, 1.565, 13.203], ["Mo", 4.41, 0.011, 13.183], ["Mo", 2.24, 7.874, 13.144], ["Mo", 2.218, 4.752, 13.166], ["Mo", 4.5, 3.148, 13.214], ["Mo", 6.682, 1.582, 13.203], ["Mo", -4.452, 9.439, 13.182], ["Mo", -2.216, 7.884, 13.176], ["Mo", -0.015, 6.306, 13.186], ["Mo", 4.46, 4.728, 10.966], ["Mo", 6.682, 3.151, 10.955], ["Mo", 0.001, 1.578, 10.965], ["Mo", 2.221, -0.008, 10.944], ["Mo", 0.0, 7.876, 10.958], ["Mo", 2.226, 6.302, 10.94], ["Mo", 2.236, 3.145, 10.967], ["Mo", 4.452, 1.576, 10.966], ["Mo", 6.68, 0.004, 10.962], ["Mo", 4.463, 7.874, 10.949], ["Mo", -2.223, 6.296, 10.955], ["Mo", -0.003, 4.722, 10.954], ["Mo", 4.261, 8.332, 22.609], ["Mo", -2.376, 6.772, 22.814], ["Mo", -0.409, 5.066, 22.676], ["Mo", 1.928, 3.738, 22.69], ["Mo", 4.223, 2.093, 22.765], ["Mo", 6.406, 0.354, 22.551], ["Mo", 1.784, 6.73, 22.575], ["Mo", 4.246, 5.296, 22.69], ["Mo", 6.28, 3.578, 22.739], ["Mo", -0.424, 2.074, 22.715], ["Mo", 1.862, 0.602, 22.632], ["Mo", -0.379, 8.315, 22.418], ["Mo", 8.611, 0.46, 24.884], ["Mo", -2.491, 8.375, 24.897], ["Mo", -0.24, 6.81, 24.919], ["Mo", 1.931, 5.24, 24.925], ["Mo", 4.123, 3.637, 24.913], ["Mo", 6.402, 2.059, 24.934], ["Mo", 1.93, 8.38, 24.837], ["Mo", 4.15, 6.796, 24.863], ["Mo", 6.395, 5.207, 24.946], ["Mo", -0.294, 3.634, 24.922], ["Mo", 1.914, 2.053, 24.93], ["Mo", 4.174, 0.469, 24.84], ["Mo", -0.285, 2.059, 27.147], ["Mo", 1.952, 0.486, 27.128], ["Mo", -0.277, 8.362, 27.12], ["Mo", 1.954, 6.787, 27.13], ["Mo", 4.172, 5.213, 27.147], ["Mo", 6.399, 3.631, 27.132], ["Mo", 6.388, 0.479, 27.12], ["Mo", 4.167, 8.371, 27.118], ["Mo", -2.52, 6.79, 27.123], ["Mo", -0.286, 5.218, 27.14], ["Mo", 1.933, 3.633, 27.14], ["Mo", 4.17, 2.053, 27.131], ["N", 2.619, 2.209, 21.437], ["Ti", 2.589, 4.948, 17.861], ["Ti", 0.43, 0.113, 18.162], ["N", 5.194, 6.749, 21.333], ["N", -0.636, 8.374, 20.22], ["N", -1.117, 5.439, 18.984], ["Ti", 6.664, 2.081, 20.348], ["N", 4.494, 5.006, 19.097], ["N", -1.48, 7.753, 16.93], ["Ti", -0.528, 9.359, 17.861], ["N", 2.597, 5.239, 21.356], ["Ti", 2.273, 2.235, 17.795], ["N", 1.552, 3.665, 19.16], ["N", -0.686, 1.599, 19.042], ["Ti", 1.303, 8.433, 19.923], ["Ti", 5.874, 6.259, 18.013], ["N", -1.044, 3.585, 21.221], ["N", 2.713, 8.251, 21.271], ["N", 6.016, 4.689, 16.75], ["N", 1.747, 6.601, 18.967], ["N", 4.706, 7.794, 18.811], ["Ti", 0.746, 5.229, 20.154], ["Ti", -0.56, 3.581, 18.102], ["N", 0.772, 3.042, 16.692], ["N", 2.106, 0.626, 19.133], ["Ti", 2.669, 7.76, 17.543], ["Ti", 3.62, 6.666, 20.105], ["Ti", 6.746, 1.106, 17.721], ["Ti", 0.86, 2.075, 20.281], ["Ti", 3.43, 3.766, 20.349], ["Ti", 3.774, 0.979, 20.31], ["N", 5.354, 1.034, 19.091], ["Ti", -0.033, 6.538, 17.763], ["Ti", -2.608, 8.296, 20.316], ["Ti", 6.373, 5.014, 20.408], ["N", 3.598, 9.366, 16.654], ["Ti", 5.115, 3.351, 18.067], ["N", 3.599, 3.339, 16.796]]}, "run_times": ["r²SCAN relaxation of a bulk crystal, in our DFT code (1 atoms): 5 s on 8 vCPUs (AMD EPYC).", "r²SCAN relaxation of the bulk crystals on their common plane lattice, in our DFT code (1 atoms): 9 s on 8 vCPUs (AMD EPYC).", "melting and quenching of the film with the learned potentials PET-MAD-XS and PET-MAD (158 atoms): 868 s on 16 vCPUs (Intel Xeon).", "r²SCAN relaxation of the stack, in our DFT code, 3 runs (158 atoms): 41 to 54 s each on one H200.", "r²SCAN single point, in our DFT code, 14 runs (61 to 158 atoms): 36 to 294 s each on one H200.", "search for the weakest rigid cut with the learned potentials PET-MAD-XS and PET-MAD, 3 runs (158 atoms): 62 to 65 s each on 16 vCPUs (AMD EPYC).", "r²SCAN single point, in our DFT code, in which at least one calculation stopped for want of memory, 9 runs: 381 to 2,352 s each on 16 vCPUs (AMD EPYC, Intel Xeon).", "r²SCAN single point, in our DFT code, 7 runs (60 to 62 atoms): 990 to 2,678 s each on 16 vCPUs (AMD EPYC, Intel Xeon).", "r²SCAN relaxation of one of the parted halves, in our DFT code, 6 runs (61 to 97 atoms): 170 to 1,258 s each on 16 vCPUs (AMD EPYC, Intel Xeon).", "r²SCAN single point, in our DFT code, 6 runs (77 to 98 atoms): 61 to 161 s each on one H100.", "PBEsol relaxation of a bulk crystal, in our DFT code (1 atoms): 5 s on 8 vCPUs (AMD EPYC).", "PBEsol single point, in our DFT code, 3 runs (97 to 98 atoms): 24 to 42 s each on one H100.", "RPBE relaxation of a bulk crystal, in our DFT code (1 atoms): 5 s on 8 vCPUs (AMD EPYC).", "RPBE single point, in our DFT code, 3 runs (97 to 98 atoms): 28 to 45 s each on one H100.", "PBEsol single point, in our DFT code, 4 runs (60 to 61 atoms): 358 to 441 s each on 16 vCPUs (AMD EPYC).", "RPBE single point, in our DFT code, 4 runs (60 to 61 atoms): 402 to 1,167 s each on 16 vCPUs (AMD EPYC, Intel Xeon).", "PBEsol single point, in our DFT code, 2 runs (97 to 158 atoms): 830 to 1,213 s each on 32 vCPUs (AMD EPYC, Intel Xeon).", "RPBE single point, in our DFT code, 2 runs (97 to 158 atoms): 537 to 3,602 s each on 32 vCPUs (Intel Xeon).", "r²SCAN transmission in our DFT code, 3 runs (278 atoms): 143 to 149 s each on one H200.", "PBEsol transmission in our DFT code (278 atoms): 138 s on one H200.", "LAK transmission in our DFT code (278 atoms): 170 s on one H200.", "r²SCAN relaxation of one of the parted halves, in our DFT code, 2 runs (77 to 97 atoms): 30 to 39 s each on one H100.", "r²SCAN single point, in our DFT code, 2 runs (77 to 81 atoms): 1,301 to 1,500 s each on 32 vCPUs (AMD EPYC)."]}